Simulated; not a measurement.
{"formula": "Y2Pd3CuGa4", "space_group": "P-4m2", "property": "Bader charges", "method": {"name": "r²SCAN, with Bader's analysis of the density", "program": "our DFT code", "known_error": "In our tests on over 100 crystals, our DFT code's and VASP's mean charges of an element differed by 0.01 e in the median, and by about 0.3 e at most, in perchlorates, where our DFT code's match a calculation with all the electrons."}, "notes": ["Sites are numbered by element in the order of the structure's list, and are given only where an element's atoms differ by 0.05 e or more.", "A Bader charge is not an oxidation state: in a salt it's usually smaller, and in an alloy it also counts how the atoms share the space.", "Our own script averages the atoms' charges, and gives any maximum of the density on a bond between two like atoms of a non-metal or metalloid to those atoms.", "Electrons between the atoms, as in an electride, count as an atom's unless the density has a maximum there."], "values": {"mean_charges_e": {"Y": 1.79, "Pd": -1.16, "Cu": -0.34, "Ga": 0.06}, "charges_of_unlike_sites_e": {"Pd1": -0.93, "Pd2": -1.27, "Ga1": 0.18, "Ga2": 0.17, "Ga3": -0.06}, "mean_basin_volumes_Å3": {"Y": 16.2, "Pd": 22.3, "Cu": 16.0, "Ga": 16.3}}, "structure": {"cell": {"a": 4.162, "c": 10.428}, "sites": [["Y", "2g", 0, 0.5, 0.249], ["Pd", "1a", 0, 0, 0], ["Pd", "2g", 0, 0.5, 0.6376], ["Cu", "1b", 0.5, 0.5, 0], ["Ga", "1c", 0.5, 0.5, 0.5], ["Ga", "1d", 0, 0, 0.5], ["Ga", "2g", 0, 0.5, 0.8723]], "relaxed_in": "r²SCAN", "starting_structure": "a calculated one from the Alexandria database"}, "ground_state": {"method": "r²SCAN", "program": "our DFT code", "energy_above_hull_meV_per_atom": 36, "magnetic_order": "none"}, "run_times": {"this_property": ["Our DFT code, r²SCAN single point with Bader charges (10 atoms, 486 k-points): 58 s on 4 vCPUs (AMD EPYC)."]}}